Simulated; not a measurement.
{"formula": "MoOs3", "space_group": "P6_3/mmc", "property": "plasma frequency and Fermi velocity", "method": {"name": "r²SCAN", "program": "The DFT code and BoltzTraP2 26.3.1", "known_error": "In our tests on 28 metals, its plasma frequencies missed the measured ones by 13% in the median and were mostly too high, most of all in the magnets Fe and FeSn, at 1.7 and 2.6 times the measured."}, "notes": ["BoltzTraP2 interpolated the bands from 976 irreducible k-points. The sums over the Fermi surface are at 300 K, without spin–orbit coupling. The plasma frequency is Drude's, unscreened. All electrons are taken to have one mean free path λ, which isn't calculated. Correlations that make electrons heavier are left out."], "structure": {"cell": {"a": 5.511, "c": 4.37}, "sites": [["Mo", "2c", "1/3", "2/3", 0.25], ["Os", "6h", 0.8337, 0.6674, 0.25]], "relaxed_in": "r²SCAN", "starting_structure": "a calculated one, made by putting other elements into a structure from the Materials Project or the Crystallography Open Database and relaxing it with the learned potential PET-OMat"}, "values": {"plasma_frequency_eV": 6.42, "rms_fermi_velocity_1e5_m_per_s": 5.4, "resistivity_times_mean_free_path_1e-16_ohm_m2": 6.96, "lowest_plasma_frequency_eV": 5.25, "highest_plasma_frequency_eV": 8.27, "resistivity_times_mean_free_path_along_best_axis_1e-16_ohm_m2": 4.29, "resistivity_times_mean_free_path_along_worst_axis_1e-16_ohm_m2": 10.1}, "ground_state": {"method": "r²SCAN", "program": "dft", "energy_above_hull_meV_per_atom": 0, "magnetic_order": "none"}, "notes_on_the_results": {"notes": ["The plasma frequency is 5.25 eV in the ab plane and 8.27 along c, with a root mean square of 6.42. On their own k-mesh, these sums have 0.78 states per eV and atom at the Fermi level.", "The resistivity times λ is 10.1 × 10⁻¹⁶ Ω m² in the ab plane and 4.29 along c, with a harmonic mean of 6.96."]}, "run_times": {"this_property": ["r²SCAN single point with band energies, 6 runs (8 atoms, 441 k-points): from 9 s (bands at 72 k-points) to 32 s (bands at 320 k-points) on 4 vCPUs (Intel Xeon), summing to 1.9 min.", "r²SCAN single point with band energies (8 atoms, 441 k-points, bands at 976 k-points): 9 s on 16 vCPUs (AMD EPYC).", "BoltzTraP2, band interpolation and Boltzmann transport, 4 runs (8 atoms): from 11 s (9 bands, 72 irreducible k-points) to 21 s (10 bands, 976 irreducible k-points) on 4 vCPUs (AMD EPYC), summing to 57 s.", "Together these used 14 vCPU-minutes."]}}